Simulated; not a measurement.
{"formula": "YSc5Ni4", "space_group": "P4/mmm", "property": "plasma frequency and Fermi velocity", "method": {"name": "r²SCAN", "program": "The DFT code and BoltzTraP2 26.3.1", "known_error": "In our tests on 28 metals, its plasma frequencies missed the measured ones by 13% in the median and were mostly too high, most of all in the magnets Fe and FeSn, at 1.7 and 2.6 times the measured."}, "notes": ["BoltzTraP2 interpolated the bands from 720 irreducible k-points. The sums over the Fermi surface are at 300 K, without spin–orbit coupling. The plasma frequency is Drude's, unscreened. All electrons are taken to have one mean free path λ, which isn't calculated. Correlations that make electrons heavier are left out."], "values": {"plasma_frequency_eV": 4.75, "rms_fermi_velocity_1e5_m_per_s": 4.17, "resistivity_times_mean_free_path_1e-16_ohm_m2": 9.71, "lowest_plasma_frequency_eV": 4.3, "highest_plasma_frequency_eV": 4.95, "resistivity_times_mean_free_path_along_best_axis_1e-16_ohm_m2": 9.03, "resistivity_times_mean_free_path_along_worst_axis_1e-16_ohm_m2": 11.4}, "structure": {"cell": {"a": 3.176, "c": 17.992}, "sites": [["Y", "1a", 0, 0, 0], ["Sc", "1d", 0.5, 0.5, 0.5], ["Sc", "2h", 0.5, 0.5, 0.1553], ["Sc", "2h", 0.5, 0.5, 0.3268], ["Ni", "2g", 0, 0, 0.2392], ["Ni", "2g", 0, 0, 0.4136]], "relaxed_in": "r²SCAN", "starting_structure": "a calculated one from the Alexandria database"}, "ground_state": {"method": "r²SCAN", "program": "dft", "energy_above_hull_meV_per_atom": 40, "magnetic_order": "none"}, "notes_on_the_results": {"notes": ["The plasma frequency is 4.95 eV in the ab plane and 4.30 along c, with a root mean square of 4.75. On their own k-mesh, these sums have 0.90 states per eV and atom at the Fermi level.", "The resistivity times λ is 9.03 × 10⁻¹⁶ Ω m² in the ab plane and 11.4 along c, with a harmonic mean of 9.71."]}, "run_times": {"this_property": ["r²SCAN single point with band energies (10 atoms, 288 k-points, bands at 63 k-points): 24 s on 4 vCPUs (AMD EPYC).", "r²SCAN single point with band energies, 6 runs (10 atoms, 288 k-points): from 10 s (bands at 135 k-points) to 31 s (bands at 720 k-points) on 16 vCPUs (AMD EPYC), summing to 2.0 min.", "BoltzTraP2, band interpolation and Boltzmann transport, 4 runs (10 atoms, 10 bands): from 5 s (63 irreducible k-points) to 10 s (720 irreducible k-points) on 4 vCPUs (AMD EPYC), summing to 30 s.", "Together these used 35 vCPU-minutes."]}}